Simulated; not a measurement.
{"title": "Selective deposition: Hf(NMe₂)₄ [tetrakis(dimethylamido)hafnium] on a layer of the inhibitor pyrrole on bare W(110)", "layer": {"each_molecule_binds_by": "pyrrole → C₄H₄N* + ½ H₂", "molecules_in_the_full_cell": 7, "molecules_per_nm2": 4.7, "note": "The layer is taken as given here, whether or not it would form and last at a process's temperature."}, "notation": "A star marks what is bound to the surface, and an inhibitor's group is written as its formula in square brackets.", "series": [{"series": "Selective deposition: Hf(NMe₂)₄ [tetrakis(dimethylamido)hafnium] on a layer of pyrrole on each surface", "what_changes": "the surface"}, {"series": "Selective deposition: each precursor on a layer of pyrrole on bare W(110)", "what_changes": "the precursor"}, {"series": "Selective deposition: Hf(NMe₂)₄ [tetrakis(dimethylamido)hafnium] on a layer of each inhibitor on bare W(110)", "what_changes": "the inhibitor"}], "method": {"slab": "The slab was cut from the bulk crystal, with 4 atomic layers. The lowest 2 are held at the bulk's places. Its pattern was then repeated in a wider cell. Learned potentials proposed the layer's packing. For this record DFT relaxed all but the 42 held atoms of the slab's 147 (W₈₄C₂₈H₂₈N₇), in a periodic cell of 12.94 by 12.94 Å at 118° (1.48 nm²) that is 30 Å high. Those atoms and that height are the full layer's.", "dft": "Plane-wave PAW DFT, with a cutoff of 510 eV (around which the plane waves fade out), a 2×2 mesh of k-points shifted from Γ by 0.5 and 0.5 of a step, Gaussian smearing of 0.2 eV and a dipole correction. Each gas is one molecule in a box, at the same cutoff. Structures were converged on r²SCAN+rVV10's own forces, to 0.05 eV/Å, or at worst 0.1, unless a doubt says otherwise, by our optimiser, in which a learned potential only chooses the next point. Each energy is then a single point with a search for lower electronic states, magnetic ones included. The values in optB88-vdW and rev-vdW-DF2 are such single points on r²SCAN+rVV10's structures, and not those methods' own minima or saddles.", "search": "The structures were proposed by the potential PET-MAD (PET-MAD-S 1.6, learned from r²SCAN without spin), with D3(BJ) added. For binding, the whole precursor was dropped on the layer from up to 30 starts, and the lowest were briefly annealed with the layer. A reaction's own start counts as bound too, unless the potential's way in to it has a hump that would hinder it. A lower start behind such a hump is noted, or listed as a reaction if it binds by over 1.8 eV. Each search's energies count from the lowest, in DFT, of a few forms of the layer alone, among them any lower one that it had itself made. These reactions were searched, unless a note says otherwise: the sort that is fastest on the clean face and up to two others, at the roomiest places that the layer leaves, and the likeliest of a few sorts of attack on the inhibitor. For each, the precursor was lowered into the layer from up to 30 starts, held with its bonds half made, and annealed. The lowest structures were climbed to saddles, or scanned along those bonds. Where the top was low, the precursor was also drawn back out by stages, to look for a higher point on its way in. DFT then converged the best path's top and its products, but didn't follow the path between them. A saddle has a negative curvature in DFT along the reacting bonds, and may have soft unstable motions besides. Where none was reached, the top is a structure that springs held, without the springs' energy, which can lie above or below the true saddle. Where the way in has a top too, the values are for the one whose free energy at 500 K is estimated to be higher, and each rate takes whichever is higher by its own method and temperature. A second learned potential also annealed some of the best structures, and its structure is used where DFT found that clearly lower. A lower pose or path, or another reaction altogether, may exist.", "states": "All of these are r²SCAN+rVV10's, unless a key names another method. An atom's number is its place in the cell, and a bonded neighbour is any atom within about 1.3 times the sum of the covalent radii, which at a saddle can be a mere contact. Energies count from the surface before the step, with any arriving gas far away. Atoms' moments are Hirshfeld's. The dipole is the whole cell's, and is positive where its positive end is on top. The room above a site is the mean distance to the inhibitors' nearest heavy atom from points 1.5, 3 and 4.5 Å above it, each counted up to 6 Å. Positions are those of the precursor and the atoms that hold it, with the vacuum along +z.", "rates": "Rates are by transition-state theory, from each named method's energies on r²SCAN+rVV10's structures, with a value for each temperature. The spread is the range of the methods' logarithms. rev-vdW-DF2 and optB88-vdW are close kin, so their agreement shows little. Gases are ideal, with their translation, rigid rotation, symmetry number and spin. Estimated vibrations come from a rule of ours, which turns a gas's rigid motions into soft vibrations and is fitted to calculated ones, so their prefactors are only typical ones. On 919 calculated states, most of them outside that fit, it misses the free energy's thermal part by 12% on average (about 13-fold in a rate at 280 °C), and by far more with bulky ligands, so it's shifted to match a like calculated state where there is one. For a bulky precursor that is bonded or reacting on an insulator's layer, that shift instead comes from fits of ours to how tightly its structure is held, made on about 4,000 calculated states. With each face left out in turn, they miss those states' thermal part by 5% on average (about threefold in a rate at 250 °C). They're less sure in the most crowded states, and at a top that is no saddle. On a conductor's layer the same fits are used, and are less sure, since they were made on insulators. They're corrected there by half of their mean miss on the clean face, for that precursor or else for others. Every site is taken to cover 0.2 nm², to match the calculated one, to ignore its neighbours and to trap each molecule that strikes it while it's empty. Desorption follows from that by detailed balance. “At once” marks a constant over kT/h, about 10¹³ s⁻¹, where this theory fails and no spread is given. A reaction's rate is how fast an unreacted site is converted for good, if that were its only reaction. A product can fall back until its by-product leaves, or until a further step uses it up, which is assumed to take a second. Only the time that a site spends unreacted is counted, so a rate can exceed that step's. An H atom that splits off an arriving molecule on a metal is assumed not to return. The rate includes the wait for a molecule, so it can't exceed the collisions, and methods that all reach that limit may still differ on the barrier. Tunnelling, other conformers and a weakly bound molecule's free gliding are left out, so the spread isn't the whole error. These are single steps on an ideal face, and not rates of growth."}, "known_errors": ["This method's transition states missed our check against measurements: r²SCAN+rVV10 put 18 of 19, mostly of small molecules on silicon and metals, lower against the gas than experiments do, and was off by 0.38 eV on average (76% of their mean size, or 3.7 decades in a rate at 250 °C), and rev-vdW-DF2 by 0.30 eV (59%). A second check judged r²SCAN+rVV10's mean errors by pass marks that we fixed beforehand. Its measurements are mostly of small molecules, and its desorptions mostly of weakly bound ones, near 200 K. The 55 free-energy barriers to desorption from metals were 22% off, mostly too high, which passes, but is no better than guessing one value for all (rev-vdW-DF2 was 30% off, mostly too low, and misses). Without Au and Ag r²SCAN+rVV10's error is 32%, which would miss. The 31 on bare oxides and graphite were 18% off, which passes (rev-vdW-DF2 was 29% off, and misses). The 20 prefactors of desorption were 1.5 decades off, mostly too high, which only just passes, but is no better than guessing one value for all. The 16 free-energy barriers to a first reaction on metals were 26% off, mostly too low, which misses (rev-vdW-DF2 was 26% off, mostly too low, and misses). The 14 free-energy barriers to a layer's decomposition on metals were 51% off, mostly too high, which misses, and is no better than guessing one value for all (rev-vdW-DF2 was 50% off, and misses). The worst was four times too high, in a perfect layer that left its fragments no free site, and 3 more layers gave no value. The 10 chances that a precursor reacts at a collision were 4.2 decades off, too high in 8, which misses, and is no better than guessing one value for all (rev-vdW-DF2 was 4.0 decades off, too high in 8, and misses). About half of those references are our estimates from the dose that saturates a face, whereas the calculation is for its best site. The 12 chances that H₂ or CH₄ reacts at a collision with a metal were 1.6 decades off, too high in 12, which passes (rev-vdW-DF2 was 1.0 decades off, too high in 10, and passes). The 43 full layers' densities were 27% off, which misses. On metals the outcome was right for 42 of 43 molecules that react on heating, and 18 of 27 that leave whole, which misses. Another 5 of its slowest cases hadn't ended. No rate was checked for a precursor of Mo, Ru or Hf, on a native oxide, or for any precursor on a layer.", "The layer is one packing in a small periodic cell, on an ideal slab, and a missing molecule repeats in every cell. A real layer has a range of gaps, and boundaries and dirt, and can spread aside to make room. A co-reactant can also change it, as by hydrolysing a silane's remaining ligands. So these numbers don't say whether a real film grows. No barrier in a layer has been checked against a measurement.", "Forty cases on layers were searched again, from another seed and with twice the effort. In r²SCAN+rVV10, 76 bound states moved by 0.06 eV on average (5% of the binding), and three were lower by 0.2 to 0.9 eV. 126 reactions' tops moved by 0.15 eV (13% of their mean distance from the gas's level): 12 were lower by 0.2 to 1.3 eV, and 14 higher by 0.2 to 1.0. So the fastest rate at 250 °C moved over a hundredfold on 17 of 75 faces. Both searches share their potentials and their rules for sites, and can miss the same path.", "Outside the rates, energies are electronic ones, extrapolated to no smearing, with no zero-point, thermal or entropy terms and no spin–orbit coupling. They hold for this slab and coverage, and the slab's size wasn't varied for this case.", "These are calculated steps on ideal slabs, and no forecast of whether or where a film grows, even where the methods agree. A rule that we built on such steps called 22 of 50 published cases of selective deposition rightly (44%), where always saying “no selectivity” gets 25."], "on_the_full_layer": {"the_layer_alone": {"room_above_the_roomiest_site_Å": 2.2, "work_function_eV": 3.49, "dipole_e_Å": 1.27}, "binding": {"value": {"quantity": "adsorption energy of the whole precursor, which is negative where it binds", "eV": {"r²SCAN+rVV10": -1.12, "optB88-vdW": -1.28, "rev-vdW-DF2": -0.91}, "agreement": "The slab's 3 methods with dispersion agree on the sign, and span 0.37 eV, or 33% of r²SCAN+rVV10's value."}, "held_by": "no bond or hydrogen bond, going by distances", "shortest_distances_Å": {"its H to an inhibitor's H": 2.02}, "height_of_its_Hf_above_the_undisturbed_layer's_highest_heavy_atom_Å": 1.2, "bader_charge_of_the_bound_molecule_e": 0.0}, "reactions": [{"sort": "scission of one of its C–H bonds", "equation": "Hf(NMe₂)₄ → C₈H₂₃HfN₄* + H*, by C–H scission", "outcome": "DFT converged a saddle. On the way in between the inhibitors, the potential found no hump that lay above both its own top of the reaction and a level 1.1 eV under the gas.", "doubts": ["Some of these results are doubtful; see the notes after them."], "values": [{"quantity": "energy of the saddle, from the layer and the gas apart", "eV": {"r²SCAN+rVV10": 1.04, "optB88-vdW": 0.82, "rev-vdW-DF2": 1.12}, "agreement": "The slab's 3 methods with dispersion agree on the sign, and span 0.30 eV, or 29% of r²SCAN+rVV10's value."}, {"quantity": "barrier, from the bound precursor to the saddle", "eV": {"r²SCAN+rVV10": 2.15, "optB88-vdW": 2.1, "rev-vdW-DF2": 2.03}, "agreement": "The slab's 3 methods with dispersion span 0.12 eV, or 6% of r²SCAN+rVV10's value."}, {"quantity": "that top less the same reaction's on the clean face, each from its own reactants apart, in its own cell and at its own best site, which needn't be the same one", "eV": {"r²SCAN+rVV10": 4.66, "optB88-vdW": 3.75, "rev-vdW-DF2": 4.16}, "agreement": "The slab's 3 methods with dispersion agree on the sign, and span 0.91 eV, or 20% of r²SCAN+rVV10's value."}, {"quantity": "reaction energy with all the products on the surface, from the layer and the gas apart", "eV": {"r²SCAN+rVV10": -0.05, "optB88-vdW": -0.17, "rev-vdW-DF2": 0.12}, "agreement": "The slab's 3 methods with dispersion disagree on the sign, and span 0.29 eV, about a value near zero."}], "states": [{"state": "the reaction's top", "energy_eV": 1.04, "lengths_Å": {"C149–H152": 1.83, "H152–W83": 1.99, "C149–W83": 3.57}, "height_of_its_Hf_above_the_undisturbed_layer's_highest_heavy_atom_Å": 1.3, "bonded_neighbours_Å": {"W83": "H152 1.99, C107 2.11, 10 W at 2.66 to 3.25", "C149": "H153 1.08, H154 1.09, N150 1.35, Hf148 2.82", "H152": "W83 1.99"}, "bader_charges_e": {"W83": 0.48, "C149": 0.45, "H152": -0.24}, "work_function_eV": 2.92, "dipole_e_Å": 1.74}, {"state": "the products on the surface", "energy_eV": -0.05, "lengths_Å": {"C149–H152": 6.97, "H152–W83": 1.91, "C149–W83": 6.64}, "height_of_its_Hf_above_the_undisturbed_layer's_highest_heavy_atom_Å": 1.9, "bonded_neighbours_Å": {"W83": "H152 1.91, C107 2.12, 10 W at 2.68 to 3.22", "C149": "H153 1.08, H154 1.09, N150 1.33", "H152": "W84 1.88, W83 1.91, W80 2.03"}, "bader_charges_e": {"W83": 0.51, "C149": 0.52, "H152": -0.45}, "moments_muB": {"cell": 0.54, "W83": 0.0, "C149": 0.3, "H152": 0.0}, "work_function_eV": 2.57, "dipole_e_Å": 2.03}], "notes_on_the_results": {"doubts": ["Its saddle wasn't followed down to the reactants and the products.", "Its product has a HfC₈H₂₃N₄ with no bond to the face or the layer. Whether that would stay wasn't calculated."]}}, {"sort": "scission of its Hf–NMe₂ bond", "equation": "Hf(NMe₂)₄ → Hf(NMe₂)₃* + NMe₂*"}, {"sort": "an attack at the inhibitor's own N–H", "equation": "[C₄H₃N]H* + Hf(NMe₂)₄ → [C₄H₃N]Hf(NMe₂)₃* + HNMe₂", "outcome": "DFT converged a saddle. On the way in between the inhibitors, the potential found no hump that lay above both its own top of the reaction and a level 1.1 eV under the gas.", "doubts": ["Some of these results are doubtful; see the notes after them."], "values": [{"quantity": "energy of the saddle, from the layer and the gas apart", "eV": {"r²SCAN+rVV10": 0.13, "optB88-vdW": 0.31, "rev-vdW-DF2": 0.38}, "agreement": "The slab's 3 methods with dispersion agree on the sign, and span 0.25 eV, or 192% of r²SCAN+rVV10's value."}, {"quantity": "barrier, from the bound precursor to the saddle", "eV": {"r²SCAN+rVV10": 1.24, "optB88-vdW": 1.58, "rev-vdW-DF2": 1.29}, "agreement": "The slab's 3 methods with dispersion span 0.34 eV, or 27% of r²SCAN+rVV10's value."}, {"quantity": "reaction energy with all the products on the surface, from the layer and the gas apart", "eV": {"r²SCAN+rVV10": -0.6, "optB88-vdW": -0.35, "rev-vdW-DF2": -0.21}, "agreement": "The slab's 3 methods with dispersion agree on the sign, and span 0.39 eV, or 65% of r²SCAN+rVV10's value."}, {"quantity": "reaction energy with its last product in the gas, from the layer and the gas apart", "eV": {"r²SCAN+rVV10": 0.0, "optB88-vdW": 0.3, "rev-vdW-DF2": 0.31}, "agreement": "The slab's 3 methods with dispersion span 0.31 eV."}], "states": [{"state": "the reaction's top", "energy_eV": 0.13, "lengths_Å": {"H147–N150": 1.41, "Hf148–N142": 3.23, "N142–H147": 1.24, "Hf148–N150": 2.22}, "height_of_its_Hf_above_the_undisturbed_layer's_highest_heavy_atom_Å": 1.8, "bonded_neighbours_Å": {"N142": "H147 1.24, C143 1.38, C141 1.39", "H147": "N142 1.24", "Hf148": "N177 2.02, N159 2.04, N168 2.05, N150 2.22, C141 2.62", "N150": "C151 1.46, C149 1.47, Hf148 2.22"}, "bader_charges_e": {"N142": -1.25, "H147": 0.48, "Hf148": 2.4, "N150": -1.22}, "work_function_eV": 2.86, "dipole_e_Å": 1.79}, {"state": "the products on the surface", "energy_eV": -0.6, "lengths_Å": {"H147–N150": 1.02, "Hf148–N142": 2.5, "N142–H147": 2.7, "Hf148–N150": 2.57}, "height_of_its_Hf_above_the_undisturbed_layer's_highest_heavy_atom_Å": 0.9, "bonded_neighbours_Å": {"N142": "C143 1.40, C141 1.41, Hf148 2.50", "H147": "N150 1.02", "Hf148": "N168 2.04, N177 2.05, N159 2.07, N142 2.50, N150 2.57, C141 2.45", "N150": "H147 1.02, C151 1.47, C149 1.48, Hf148 2.57"}, "bader_charges_e": {"N142": -1.25, "H147": 0.38, "Hf148": 2.43, "N150": -1.1}, "work_function_eV": 2.69, "dipole_e_Å": 1.93}, {"state": "the surface without what leaves", "energy_eV": 0.0, "lengths_Å": {"Hf148–N142": 2.5}, "height_of_its_Hf_above_the_undisturbed_layer's_highest_heavy_atom_Å": 0.3, "bonded_neighbours_Å": {"N142": "C141 1.38, C143 1.40, Hf148 2.50", "Hf148": "N159 2.03, N177 2.05, N168 2.06, N142 2.50, C141 2.44, C140 2.54, C139 2.75"}, "bader_charges_e": {"N142": -1.25, "Hf148": 2.35}, "work_function_eV": 3.11, "dipole_e_Å": 1.59}], "positions_Å": {"the reaction's top": "C141 4.23 6.45 16.75; N142 3.21 6.01 15.92; C143 3.12 6.82 14.80; H147 2.54 5.34 16.71; Hf148 3.08 6.58 19.10; C149 3.31 3.61 17.95; N150 2.41 4.78 17.99; C151 1.10 4.32 18.47; H152 2.83 2.77 17.43; H153 4.23 3.82 17.41; H154 3.57 3.26 18.96; H155 0.62 3.67 17.73; H156 0.43 5.17 18.64; H157 1.20 3.78 19.41; C158 3.11 4.90 21.60; N159 2.37 5.93 20.89; C160 1.15 6.27 21.59; H161 2.54 3.96 21.67; H162 4.05 4.69 21.09; H163 3.35 5.22 22.62; H164 1.36 6.61 22.62; H165 0.46 5.42 21.66; H166 0.63 7.08 21.08; C167 6.34 6.81 19.23; N168 4.99 7.07 19.66; C169 5.01 7.89 20.87; H170 6.38 6.21 18.32; H171 6.92 6.27 20.00; H172 6.89 7.74 19.02; H173 3.99 8.12 21.20; H174 5.51 7.38 21.70; H175 5.53 8.84 20.70; C176 2.63 9.57 18.63; N177 2.02 8.26 18.73; C178 0.58 8.34 18.60; H179 3.71 9.50 18.69; H180 2.37 10.06 17.68; H181 2.28 10.24 19.44; H182 0.12 7.36 18.74; H183 0.15 9.01 19.35; H184 0.28 8.71 17.61"}, "notes_on_the_results": {"doubts": ["Its saddle wasn't followed down to the reactants and the products."]}}], "rates": {"celsius": [150, 250, 350], "gas_pressure_Pa": 10, "log10_collisions_with_a_site_per_second": [4.1, 4.1, 4.0], "the_whole_molecule": {"vibrations": "estimated", "entropy_of_adsorption_J_per_mol_K_at_250_C_and_1_bar": -215, "desorption": {"log10_prefactor_per_second_at_250_C": 19.1, "arrhenius_activation_energy_eV_at_250_C": {"r²SCAN+rVV10": 1.0, "rev-vdW-DF2": 0.79, "optB88-vdW": 1.16}, "log10_rate_constant_per_second": {"r²SCAN+rVV10": [7.1, 9.4, 11.0], "rev-vdW-DF2": [9.6, 11.5, 12.7], "optB88-vdW": [5.2, 7.9, 9.7], "spread": [4.4, 3.6, 3.0]}}, "log10_share_of_sites_taken_if_it_did_not_react": {"r²SCAN+rVV10": [-3.0, -5.3, -6.9], "rev-vdW-DF2": [-5.5, -7.4, -8.6], "optB88-vdW": [-1.1, -3.8, -5.6], "spread": [4.4, 3.6, 3.0]}}, "reactions": [{"equation": "Hf(NMe₂)₄ → C₈H₂₃HfN₄* + H*, by C–H scission", "note": "By r²SCAN+rVV10 at 250 °C its H could return within a second, so its rate holds only if that H is carried off.", "vibrations": "estimated", "over_its_transition_state_from_the_bound_molecule": {"log10_prefactor_per_second_at_250_C": 11.1, "log10_rate_constant_per_second": {"r²SCAN+rVV10": [-12.2, -7.8, -4.7], "rev-vdW-DF2": [-10.7, -6.5, -3.7], "optB88-vdW": [-11.6, -7.2, -4.3], "spread": [1.5, 1.3, 1.0]}}, "log10_rate_per_site_per_second_if_it_were_the_only_reaction": {"r²SCAN+rVV10": [-15.2, -13.1, -11.6], "rev-vdW-DF2": [-16.2, -13.9, -12.3], "optB88-vdW": [-12.7, -11.0, -9.9], "spread": [3.5, 2.9, 2.4]}}, {"equation": "Hf(NMe₂)₄ → Hf(NMe₂)₃* + NMe₂*"}, {"equation": "[C₄H₃N]H* + Hf(NMe₂)₄ → [C₄H₃N]Hf(NMe₂)₃* + HNMe₂, where the inhibitor's group is in square brackets", "vibrations": "estimated", "over_its_transition_state_from_the_bound_molecule": {"log10_prefactor_per_second_at_250_C": 11.1, "arrhenius_activation_energy_eV_at_250_C": {"r²SCAN+rVV10": 1.07, "rev-vdW-DF2": 1.11, "optB88-vdW": 1.41}, "log10_rate_constant_per_second": {"r²SCAN+rVV10": [-1.6, 0.8, 2.5], "rev-vdW-DF2": [-2.2, 0.4, 2.1], "optB88-vdW": [-5.7, -2.5, -0.3], "spread": [4.1, 3.3, 2.8]}}, "log10_reverse_rate_constant_per_second": {"r²SCAN+rVV10": [8.1, 9.5, 10.5], "rev-vdW-DF2": [9.8, 10.9, 11.6], "optB88-vdW": [8.9, 10.2, 11.0], "spread": [1.7, 1.4, 1.1]}, "desorption_of_its_by_product": {"log10_rate_constant_per_second": {"r²SCAN+rVV10": [12.5, "at once", "at once"], "rev-vdW-DF2": ["at once", "at once", "at once"], "optB88-vdW": [11.8, "at once", "at once"]}}, "log10_chance_that_a_colliding_molecule_reacts_before_it_leaves": {"r²SCAN+rVV10": [-8.7, -8.6, -8.5], "rev-vdW-DF2": [-11.8, -11.1, -10.6], "optB88-vdW": [-10.9, -10.4, -10.0], "spread": [3.1, 2.5, 2.1]}, "log10_rate_per_site_per_second_if_it_were_the_only_reaction": {"r²SCAN+rVV10": [-4.6, -4.5, -4.5], "rev-vdW-DF2": [-7.6, -7.0, -6.5], "optB88-vdW": [-6.8, -6.3, -5.9], "spread": [3.0, 2.5, 2.0]}}]}}, "on_the_layer_with_one_molecule_missing": {"the_layer_alone": {"room_above_the_roomiest_site_Å": 3.2, "work_function_eV": 3.36, "dipole_e_Å": 1.38}, "binding": {"value": {"quantity": "adsorption energy of the whole precursor, which is negative where it binds", "eV": {"r²SCAN+rVV10": -1.18, "optB88-vdW": -1.32, "rev-vdW-DF2": -0.97}, "agreement": "The slab's 3 methods with dispersion agree on the sign, and span 0.35 eV, or 30% of r²SCAN+rVV10's value."}, "held_by": "hydrogen bonding of its N to an inhibitor's H", "shortest_distances_Å": {"its N to an inhibitor's H": 2.4}, "height_of_its_Hf_above_the_undisturbed_layer's_highest_heavy_atom_Å": 1.1, "bader_charge_of_the_bound_molecule_e": -0.01}, "reactions": [{"sort": "scission of one of its C–H bonds", "equation": "Hf(NMe₂)₄ → C₈H₂₃HfN₄* + H*, by C–H scission", "outcome": "DFT converged a saddle, which in the learned potential leads from the whole precursor to the products. On the way in between the inhibitors, the potential found no hump that lay above both its own top of the reaction and a level 1.1 eV under the gas.", "values": [{"quantity": "energy of the saddle, from the layer and the gas apart", "eV": {"r²SCAN+rVV10": -0.39, "optB88-vdW": -0.45, "rev-vdW-DF2": -0.19}, "agreement": "The slab's 3 methods with dispersion agree on the sign, and span 0.26 eV, or 67% of r²SCAN+rVV10's value."}, {"quantity": "barrier, from the bound precursor to the saddle", "eV": {"r²SCAN+rVV10": 0.8, "optB88-vdW": 0.87, "rev-vdW-DF2": 0.77}, "agreement": "The slab's 3 methods with dispersion span 0.10 eV, or 12% of r²SCAN+rVV10's value."}, {"quantity": "that top less the same reaction's on the clean face, each from its own reactants apart, in its own cell and at its own best site, which needn't be the same one", "eV": {"r²SCAN+rVV10": 3.23, "optB88-vdW": 2.48, "rev-vdW-DF2": 2.85}, "agreement": "The slab's 3 methods with dispersion agree on the sign, and span 0.75 eV, or 23% of r²SCAN+rVV10's value."}, {"quantity": "reaction energy with all the products on the surface, from the layer and the gas apart", "eV": {"r²SCAN+rVV10": -0.7, "optB88-vdW": -0.67, "rev-vdW-DF2": -0.43}, "agreement": "The slab's 3 methods with dispersion agree on the sign, and span 0.27 eV, or 39% of r²SCAN+rVV10's value."}], "states": [{"state": "the reaction's top", "energy_eV": -0.39, "lengths_Å": {"C140–H143": 1.78, "H143–W70": 1.85, "C140–W70": 2.8}, "height_of_its_Hf_above_the_undisturbed_layer's_highest_heavy_atom_Å": 0.9, "bonded_neighbours_Å": {"W70": "H143 1.85, 10 W at 2.67 to 3.18", "C140": "H145 1.08, H144 1.09, N141 1.38", "H143": "W70 1.85, W69 2.06"}, "bader_charges_e": {"W70": 0.2, "C140": 0.35, "H143": -0.3}, "work_function_eV": 2.89, "dipole_e_Å": 1.76}, {"state": "the products on the surface", "energy_eV": -0.7, "lengths_Å": {"C140–H143": 2.42, "H143–W70": 1.92, "C140–W70": 2.43}, "height_of_its_Hf_above_the_undisturbed_layer's_highest_heavy_atom_Å": 0.8, "bonded_neighbours_Å": {"W70": "H143 1.92, C140 2.43, 10 W at 2.73 to 3.22", "C140": "H145 1.09, H144 1.10, N141 1.44, W70 2.43", "H143": "W70 1.92, W69 1.92, W65 1.99"}, "bader_charges_e": {"W70": 0.41, "C140": 0.11, "H143": -0.46}, "work_function_eV": 3.19, "dipole_e_Å": 1.51}]}, {"sort": "scission of its Hf–NMe₂ bond", "equation": "Hf(NMe₂)₄ → Hf(NMe₂)₃* + NMe₂*", "outcome": "DFT converged a saddle, which in the learned potential leads from the whole precursor to the products. On the way in between the inhibitors, the potential found no hump that lay above both its own top of the reaction and a level 1.1 eV under the gas.", "values": [{"quantity": "energy of the saddle, from the layer and the gas apart", "eV": {"r²SCAN+rVV10": 0.59, "optB88-vdW": 0.74, "rev-vdW-DF2": 0.94}, "agreement": "The slab's 3 methods with dispersion agree on the sign, and span 0.35 eV, or 59% of r²SCAN+rVV10's value."}, {"quantity": "barrier, from the bound precursor to the saddle", "eV": {"r²SCAN+rVV10": 1.78, "optB88-vdW": 2.06, "rev-vdW-DF2": 1.91}, "agreement": "The slab's 3 methods with dispersion span 0.28 eV, or 16% of r²SCAN+rVV10's value."}, {"quantity": "that top less the same reaction's on the clean face, each from its own reactants apart, in its own cell and at its own best site, which needn't be the same one", "eV": {"r²SCAN+rVV10": 4.18, "optB88-vdW": 3.7, "rev-vdW-DF2": 3.95}, "agreement": "The slab's 3 methods with dispersion agree on the sign, and span 0.48 eV, or 11% of r²SCAN+rVV10's value."}, {"quantity": "reaction energy with all the products on the surface, from the layer and the gas apart", "eV": {"r²SCAN+rVV10": 0.08, "optB88-vdW": 0.17, "rev-vdW-DF2": 0.43}, "agreement": "The slab's 3 methods with dispersion agree on the sign, and span 0.35 eV, about a value near zero."}], "states": [{"state": "the reaction's top", "energy_eV": 0.59, "lengths_Å": {"Hf139–N141": 2.96, "N141–W70": 2.29}, "height_of_its_Hf_above_the_undisturbed_layer's_highest_heavy_atom_Å": -0.1, "bonded_neighbours_Å": {"W70": "N141 2.29, 10 W at 2.71 to 3.25", "Hf139": "N168 2.03, N159 2.03, N150 2.08, C112 2.45", "N141": "C142 1.44, C140 1.45, W70 2.29"}, "bader_charges_e": {"W70": 0.31, "Hf139": 2.36, "N141": -1.17}, "work_function_eV": 2.89, "dipole_e_Å": 1.77}, {"state": "the products on the surface", "energy_eV": 0.08, "lengths_Å": {"Hf139–N141": 4.54, "N141–W70": 2.09}, "height_of_its_Hf_above_the_undisturbed_layer's_highest_heavy_atom_Å": 0.0, "bonded_neighbours_Å": {"W70": "N141 2.09, 10 W at 2.72 to 3.27", "Hf139": "N150 2.01, N159 2.02, N168 2.05, C112 2.33, C158 2.86", "N141": "C142 1.44, C140 1.45, W70 2.09"}, "bader_charges_e": {"W70": 0.4, "Hf139": 2.35, "N141": -1.16}, "work_function_eV": 2.73, "dipole_e_Å": 1.9}], "notes_on_the_results": {"doubts": ["The search took the layer to a lower form. Relaxed alone in r²SCAN+rVV10, it lies 0.15 eV lower for the reaction's top, and that energy counts from it. No barrier to the layer's change was calculated."]}}, {"sort": "an attack at the inhibitor's own N–H", "equation": "[C₄H₃N]H* + Hf(NMe₂)₄ → [C₄H₃N]Hf(NMe₂)₃* + HNMe₂", "outcome": "DFT converged a saddle, which in the learned potential leads from the whole precursor to the products. On the way in between the inhibitors, the potential found no hump that lay above both its own top of the reaction and a level 1.1 eV under the gas.", "doubts": ["Some of these results are doubtful; see the notes after them."], "values": [{"quantity": "energy of the saddle, from the layer and the gas apart", "eV": {"r²SCAN+rVV10": -0.79, "optB88-vdW": -0.83, "rev-vdW-DF2": -0.57}, "agreement": "The slab's 3 methods with dispersion agree on the sign, and span 0.26 eV, or 33% of r²SCAN+rVV10's value."}, {"quantity": "barrier, from the bound precursor to the saddle", "eV": {"r²SCAN+rVV10": 0.39, "optB88-vdW": 0.49, "rev-vdW-DF2": 0.4}, "agreement": "The slab's 3 methods with dispersion span 0.10 eV, or 26% of r²SCAN+rVV10's value."}, {"quantity": "reaction energy with all the products on the surface, from the layer and the gas apart", "eV": {"r²SCAN+rVV10": -1.27, "optB88-vdW": -1.18, "rev-vdW-DF2": -0.87}, "agreement": "The slab's 3 methods with dispersion agree on the sign, and span 0.40 eV, or 31% of r²SCAN+rVV10's value."}, {"quantity": "reaction energy with its last product in the gas, from the layer and the gas apart", "eV": {"r²SCAN+rVV10": -1.05, "optB88-vdW": -0.94, "rev-vdW-DF2": -0.75}, "agreement": "The slab's 3 methods with dispersion agree on the sign, and span 0.30 eV, or 29% of r²SCAN+rVV10's value."}], "states": [{"state": "the reaction's top", "energy_eV": -0.79, "lengths_Å": {"H102–N141": 1.3, "Hf139–N97": 3.89, "N97–H102": 1.3, "Hf139–N141": 2.18}, "height_of_its_Hf_above_the_undisturbed_layer's_highest_heavy_atom_Å": 1.3, "bonded_neighbours_Å": {"N97": "H102 1.30, C96 1.44, C98 1.49, W64 2.08", "H102": "N97 1.30, N141 1.30", "Hf139": "N168 2.00, N159 2.01, N150 2.02, N141 2.18", "N141": "H102 1.30, C142 1.47, C140 1.47, Hf139 2.18"}, "bader_charges_e": {"N97": -1.15, "H102": 0.49, "Hf139": 2.39, "N141": -1.23}, "work_function_eV": 2.36, "dipole_e_Å": 2.21}, {"state": "the products on the surface", "energy_eV": -1.27, "lengths_Å": {"H102–N141": 1.02, "Hf139–N97": 2.31, "N97–H102": 2.48, "Hf139–N141": 2.48}, "height_of_its_Hf_above_the_undisturbed_layer's_highest_heavy_atom_Å": -0.1, "bonded_neighbours_Å": {"N97": "C96 1.45, C98 1.51, W64 2.12, Hf139 2.31", "H102": "N141 1.02", "Hf139": "N168 2.03, N159 2.06, N150 2.08, N97 2.31, N141 2.48", "N141": "H102 1.02, C140 1.47, C142 1.47, Hf139 2.48"}, "bader_charges_e": {"N97": -1.21, "H102": 0.36, "Hf139": 2.45, "N141": -1.1}, "work_function_eV": 3.0, "dipole_e_Å": 1.68}, {"state": "the surface without what leaves", "energy_eV": -1.05, "lengths_Å": {"Hf139–N97": 2.22}, "height_of_its_Hf_above_the_undisturbed_layer's_highest_heavy_atom_Å": -0.7, "bonded_neighbours_Å": {"N97": "C96 1.44, C98 1.54, W64 2.08, Hf139 2.22", "Hf139": "N159 2.04, N150 2.04, N168 2.06, N97 2.22, C98 2.40, C94 2.84"}, "bader_charges_e": {"N97": -1.2, "Hf139": 2.41}, "work_function_eV": 3.2, "dipole_e_Å": 1.52}], "positions_Å": {"the reaction's top": "W64 2.29 3.82 12.71; C96 2.35 2.40 14.72; N97 2.77 3.78 14.74; C98 4.20 3.75 14.33; H102 2.70 4.30 15.92; Hf139 2.22 3.21 18.54; C140 4.34 4.83 17.22; N141 2.87 4.74 17.14; C142 2.33 6.10 17.15; H143 4.72 5.46 16.40; H144 4.66 5.26 18.18; H145 4.81 3.86 17.09; H146 2.75 6.68 17.99; H147 1.25 6.09 17.24; H148 2.61 6.63 16.23; C149 4.45 1.25 18.26; N150 3.01 1.37 18.22; C151 2.38 0.09 18.01; H152 4.86 0.88 17.31; H153 4.94 2.22 18.45; H154 4.77 0.56 19.05; H155 1.29 0.17 18.01; H156 2.66 -0.62 18.80; H157 2.68 -0.36 17.05; C158 2.50 5.20 20.67; N159 2.95 3.88 20.29; C160 3.91 3.33 21.22; H161 1.78 5.60 19.95; H162 3.34 5.92 20.73; H163 2.01 5.20 21.65; H164 4.20 2.32 20.91; H165 4.82 3.94 21.28; H166 3.49 3.27 22.23; C167 -0.74 3.65 19.66; N168 0.22 3.14 18.70; C169 -0.42 2.31 17.69; H170 -0.24 4.26 20.41; H171 -1.50 4.26 19.16; H172 -1.25 2.83 20.18; H173 0.30 1.97 16.93; H174 -0.88 1.41 18.12; H175 -1.19 2.87 17.15"}, "notes_on_the_results": {"doubts": ["The search took the layer to a lower form. Relaxed alone in r²SCAN+rVV10, it lies 0.15 eV lower for the reaction's top, 0.15 eV lower for the products on the surface and 0.15 eV lower for the surface without what leaves, and those energies count from it. No barrier to the layer's change was calculated."]}}], "rates": {"celsius": [150, 250, 350], "gas_pressure_Pa": 10, "log10_collisions_with_a_site_per_second": [4.1, 4.1, 4.0], "the_whole_molecule": {"vibrations": "estimated", "entropy_of_adsorption_J_per_mol_K_at_250_C_and_1_bar": -215, "desorption": {"log10_prefactor_per_second_at_250_C": 19.1, "arrhenius_activation_energy_eV_at_250_C": {"r²SCAN+rVV10": 1.07, "rev-vdW-DF2": 0.85, "optB88-vdW": 1.21}, "log10_rate_constant_per_second": {"r²SCAN+rVV10": [6.3, 8.8, 10.4], "rev-vdW-DF2": [8.9, 10.9, 12.2], "optB88-vdW": [4.7, 7.5, 9.3], "spread": [4.2, 3.4, 2.9]}}, "log10_share_of_sites_taken_if_it_did_not_react": {"r²SCAN+rVV10": [-2.2, -4.7, -6.4], "rev-vdW-DF2": [-4.8, -6.8, -8.1], "optB88-vdW": [-0.7, -3.4, -5.3], "spread": [4.1, 3.4, 2.8]}}, "reactions": [{"equation": "Hf(NMe₂)₄ → C₈H₂₃HfN₄* + H*, by C–H scission", "note": "By r²SCAN+rVV10 at 150 °C its H could return within a second, so its rate holds only if that H is carried off.", "vibrations": "estimated", "over_its_transition_state_from_the_bound_molecule": {"log10_prefactor_per_second_at_250_C": 11.0, "log10_rate_constant_per_second": {"r²SCAN+rVV10": [3.8, 5.1, 6.1], "rev-vdW-DF2": [4.1, 5.4, 6.3], "optB88-vdW": [2.9, 4.4, 5.5], "spread": [1.2, 1.0, 0.8]}}, "log10_rate_per_site_per_second_if_it_were_the_only_reaction": {"r²SCAN+rVV10": [1.6, 0.4, -0.3], "rev-vdW-DF2": [-0.7, -1.4, -1.8], "optB88-vdW": [2.2, 1.0, 0.2], "spread": [2.9, 2.4, 2.0]}}, {"equation": "Hf(NMe₂)₄ → Hf(NMe₂)₃* + NMe₂*", "note": "By r²SCAN+rVV10 at 150 °C its product mostly falls back, so its rate rests on the assumed further step, and would be higher if that is quicker, as when its parts move apart on the metal or one of them desorbs.", "vibrations": "estimated", "over_its_transition_state_from_the_bound_molecule": {"log10_prefactor_per_second_at_250_C": 8.3, "log10_rate_constant_per_second": {"r²SCAN+rVV10": [-11.8, -8.0, -5.4], "rev-vdW-DF2": [-13.4, -9.3, -6.5], "optB88-vdW": [-15.2, -10.7, -7.6], "spread": [3.4, 2.7, 2.2]}}, "log10_rate_per_site_per_second_if_it_were_the_only_reaction": {"r²SCAN+rVV10": [-19.4, -19.3, -19.3], "rev-vdW-DF2": [-23.5, -22.7, -22.1], "optB88-vdW": [-20.6, -20.3, -20.1], "spread": [4.1, 3.4, 2.8]}}, {"equation": "[C₄H₃N]H* + Hf(NMe₂)₄ → [C₄H₃N]Hf(NMe₂)₃* + HNMe₂, where the inhibitor's group is in square brackets", "vibrations": "estimated", "over_its_transition_state_from_the_bound_molecule": {"log10_prefactor_per_second_at_250_C": 10.7, "arrhenius_activation_energy_eV_at_250_C": {"r²SCAN+rVV10": 0.22, "rev-vdW-DF2": 0.23, "optB88-vdW": 0.32}, "log10_rate_constant_per_second": {"r²SCAN+rVV10": [8.1, 8.6, 8.9], "rev-vdW-DF2": [8.0, 8.5, 8.9], "optB88-vdW": [7.0, 7.7, 8.2], "spread": [1.1, 0.9, 0.7]}}, "log10_reverse_rate_constant_per_second": {"r²SCAN+rVV10": [11.3, 12.1, 12.7], "rev-vdW-DF2": ["at once", "at once", "at once"], "optB88-vdW": [12.9, "at once", "at once"]}, "desorption_of_its_by_product": "at once", "log10_chance_that_a_colliding_molecule_reacts_before_it_leaves": {"r²SCAN+rVV10": [0.0, -0.4, -1.5], "rev-vdW-DF2": [-1.3, -3.1, -4.3], "optB88-vdW": [0.0, -0.4, -1.8], "spread": [1.3, 2.7, 2.8]}, "log10_rate_per_site_per_second_if_it_were_the_only_reaction": {"r²SCAN+rVV10": [4.1, 3.7, 2.6], "rev-vdW-DF2": [2.8, 1.0, -0.2], "optB88-vdW": [4.1, 3.7, 2.2], "spread": [1.3, 2.7, 2.8]}}]}}, "run_times": ["annealing of the layer with the learned potential PET-MAD and D3(BJ), 2 runs (138 to 147 atoms): 325 to 348 s each on 16 vCPUs (AMD EPYC).", "search for the precursor's poses on the layer with the learned potential PET-MAD and D3(BJ), 2 runs (175 to 184 atoms): 922 to 1,057 s each on 16 vCPUs (AMD EPYC).", "search for the precursor's reaction in the layer with the learned potential PET-MAD and D3(BJ), 6 runs (175 to 184 atoms): 2,597 to 3,569 s each on 16 vCPUs (AMD EPYC, Intel Xeon).", "r²SCAN+rVV10 relaxation of a molecule in the DFT code, with the learned potential PET-MAD choosing the steps (37 atoms): 169 s on 16 vCPUs (AMD EPYC).", "r²SCAN+rVV10 single point of a molecule in the DFT code, with a search for lower electronic states (37 atoms): 47 s on 16 vCPUs (AMD EPYC).", "r²SCAN+rVV10 relaxation, with the learned potential PET-MAD choosing the steps, 27 runs (138 to 184 atoms): 55 to 1,274 s each on 16 vCPUs (AMD EPYC, Intel Xeon).", "anneals by molecular dynamics, and relaxations with a learned potential, and not DFT, 10 runs (175 to 184 atoms): 120 to 253 s each on one shared H100.", "r²SCAN+rVV10 single point, with a search for lower electronic states, 18 runs (138 to 184 atoms): 901 to 6,028 s each on 16 vCPUs (AMD EPYC, Intel Xeon).", "r²SCAN+rVV10 search for a saddle in the DFT code, with the learned potential PET-MAD choosing the steps, 10 runs (175 to 184 atoms): 344 to 2,438 s each on 16 vCPUs (AMD EPYC, Intel Xeon).", "r²SCAN+rVV10 relaxation, with the learned potential PET-MAD choosing the steps (184 atoms): 555 s on 32 vCPUs (AMD EPYC).", "r²SCAN+rVV10 single point, with a search for lower electronic states (184 atoms): 352 s on 32 vCPUs (AMD EPYC).", "r²SCAN+rVV10 held relaxation, with the learned potential PET-MAD choosing the steps (184 atoms): 327 s on 16 vCPUs (AMD EPYC).", "r²SCAN+rVV10 relaxation of a molecule in the DFT code, with the learned potential PET-MAD choosing the steps (10 atoms): 28 s on 8 vCPUs (AMD EPYC).", "r²SCAN+rVV10 single point of a molecule in the DFT code, with a search for lower electronic states (10 atoms): 24 s on 8 vCPUs (AMD EPYC).", "rev-vdW-DF2 single point, with a search for lower electronic states, 17 runs (138 to 184 atoms): 412 to 4,721 s each on 16 vCPUs (AMD EPYC, Intel Xeon).", "optB88-vdW single point, with a search for lower electronic states, 17 runs (138 to 184 atoms): 529 to 4,336 s each on 16 vCPUs (AMD EPYC, Intel Xeon).", "rev-vdW-DF2 single point of a molecule in the DFT code, with a search for lower electronic states (37 atoms): 23 s on 16 vCPUs (AMD EPYC).", "optB88-vdW single point of a molecule in the DFT code, with a search for lower electronic states (37 atoms): 24 s on 16 vCPUs (AMD EPYC).", "rev-vdW-DF2 single point, with a search for lower electronic states (184 atoms): 288 s on 32 vCPUs (AMD EPYC).", "optB88-vdW single point, with a search for lower electronic states (184 atoms): 662 s on 32 vCPUs (Intel Xeon).", "rev-vdW-DF2 single point of a molecule in the DFT code, with a search for lower electronic states (10 atoms): 25 s on 8 vCPUs (Intel Xeon).", "optB88-vdW single point of a molecule in the DFT code, with a search for lower electronic states (10 atoms): 25 s on 8 vCPUs (Intel Xeon)."]}